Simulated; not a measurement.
{"formula": "CaZrAu2Ga2", "space_group": "P-6m2", "property": "Mössbauer parameters", "of": {"nucleus": "197Au"}, "method": {"name": "r²SCAN", "program": "dft", "known_error": "Those of linear gold(I) were 11 to 38% too small, and those of square-planar gold(III) up to 1.9 mm/s off, most of all where the measured one is near zero."}, "notes": ["Spin–orbit coupling is left out, which can move the gradients at and beside Au. In our tests it moved some heavy elements' by next to nothing, and Bi's in Bi₂Se₃ by over half.", "The line was fitted to shifts from −1.47 to +2.45 mm/s, so one outside that range may be further off."], "values": {"sites": {"Au": {"isomer_shift_mm_per_s": null, "quadrupole_splitting_mm_per_s": 4.18, "Vzz_1e21_V_per_m2": 39.4, "asymmetry": 0, "Vzz_axis": "along c"}}}, "structure": {"cell": {"a": 4.448, "c": 7.091}, "sites": [["Ca", "1a", 0, 0, 0], ["Zr", "1b", 0, 0, 0.5], ["Au", "2h", "1/3", "2/3", 0.2788], ["Ga", "2i", "2/3", "1/3", 0.3026]], "relaxed_in": "r²SCAN", "starting_structure": "a calculated one, made by putting other elements into a structure from the Materials Project or the Crystallography Open Database and relaxing it with the learned potential PET-OMat"}, "ground_state": {"method": "r²SCAN", "program": "dft", "energy_above_hull_meV_per_atom": 0, "magnetic_order": "none"}, "notes_on_the_results": {"notes": ["The parameters are for atoms at rest. Velocities are for the γ ray of 77.3 keV. The splitting has the sign of eQVzz, for the ground level's tabulated quadrupole moment Q of +547 mb (Stone, IAEA, INDC(NDS)-0833, 2021).", "At Au the isomer shift comes out as +4.17 mm/s.", "By Löwdin's projections in the DFT code, Au's d orbitals hold 9.57 electrons, and dxy + dx²−y² − (dxz + dyz)/2 − dz² is −0.09, with z along the axis of Vzz. These counts move charge from anions to cations, so they compare only between sites with like neighbours, and to about 0.03 electron. A positive imbalance makes Vzz more positive, but uneven p orbitals, which aren't counted, often outweigh it.", "The isomer shift is against a source in Pt, from the density at the nucleus by a straight line that is fitted to the measured shifts of 12 sites. It misses those by nearly a fifth of their range, so the shift isn't given as a value."]}, "run_times": {"this_property": ["r²SCAN single point with electric field gradients (6 atoms, 3,888 k-points): 36 s on 4 vCPUs (Intel Xeon).", "r²SCAN single point with electric field gradients on a coarser k-mesh as a check (6 atoms, 1,764 k-points): 34 s on 4 vCPUs (Intel Xeon).", "r²SCAN single point (6 atoms, 847 k-points): 18 s on 4 vCPUs (AMD EPYC).", "Together these used 5.9 vCPU-minutes."]}}